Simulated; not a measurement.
{"formula": "In2SeS2", "space_group": "I4_1md", "property": "surface energy and band edges", "of": {"face": "(1 1 2)", "terminations": ["half a plane of S, with InSe at 0.13 Å beneath it as cut", "half a plane of S, with In at 1.61 Å beneath it as cut"]}, "method": {"name": "r²SCAN+rVV10 on a slab", "program": "dft"}, "notes": ["The cut leaves half of one plane on each side, and a face that ends in a whole plane can have very different values.", "The cut breaks 6.3 In–S (2.47 to 2.53 Å) bonds per nm², for the two new faces together.", "The slab's two sides differ, so its energy and stress are their means, and any pair of numbers is in the order of the terminations.", "The slab is bare and stoichiometric. A learned potential (PET-OMat) chose its cut.", "The remaining notes are on the crystal's structure and ground state.", "The gap in r²SCAN+rVV10 is typically 20 to 30% too narrow, by our tests."], "caution": "Some of these results are doubtful; see the notes after them.", "structure": {"cell": {"a": 7.324, "c": 11.245}, "sites": [["In", "8b", 0, 0.234, 0], ["Se", "4a", 0, 0, 0.6066], ["S", "8b", 0, 0.2499, 0.2194]], "relaxed_in": "r²SCAN+rVV10", "starting_structure": "a calculated one, made by putting other elements into a structure from the Materials Project or the Crystallography Open Database and relaxing it with the learned potential PET-OMat", "slab": {"atoms": 100, "thickness_A": 19.0, "surface_cell": {"a": 10.36, "b": 15.29, "gamma": 90.0}}}, "values": {"mean_surface_energy_J_per_m2": null, "ionisation_energy_eV": null, "electron_affinity_eV": null}, "ground_state": {"method": "r²SCAN+rVV10", "program": "dft", "energy_above_hull_meV_per_atom": 70, "magnetic_order": "none"}, "notes_on_the_results": {"notes": ["As cut, the slab has an electric field inside, from a polar cut or from charge that passes between its sides, and it wasn't relaxed. Another termination of this face needn't have one. Such a field tilts a slab's levels, and makes its energy depend on its thickness. So its figures are unreliable, and none is given as a value."], "on_the_method": {"known_error": "None applies, since it gives no value."}}, "run_times": {"this_property": ["The learned potential PET-OMat, first guess at the structure, which DFT may not use (10 atoms): 14 s on 4 vCPUs (AMD EPYC).", "The learned potential PET-OMat, screening and relaxations of candidate slabs, 4 runs (at most 128 atoms): from 68 s (1 face) to 4.5 min (12 faces) on 16 vCPUs, summing to 9.5 min.", "r²SCAN+rVV10 relaxation in a fixed cell, 7 runs (cell with vacuum): from 50 s (30 atoms, 6 k-points, 7 steps) to 7.7 min (80 atoms, 15 k-points, 8 steps) on 16 vCPUs (AMD EPYC), summing to 19 min.", "r²SCAN+rVV10 single point, 17 runs: from 24 s (40 atoms, 9 k-points, cell with vacuum) to 12 min (100 atoms, 24 k-points, cell with vacuum) on 16 vCPUs (AMD EPYC), summing to 45 min.", "r²SCAN+rVV10 single point, 9 runs: from 14 s (10 atoms, 45 k-points) to 68 s (30 atoms, 6 k-points, cell with vacuum) on 4 vCPUs (AMD EPYC), summing to 4.7 min.", "r²SCAN+rVV10 single point (80 atoms, 40 k-points, cell with vacuum): 8.1 min on 32 vCPUs (AMD EPYC).", "r²SCAN+rVV10 single point with band energies, 3 runs (cell with vacuum): from 67 s (40 atoms, 9 k-points, bands at 20 k-points) to 12 min (80 atoms, 40 k-points, bands at 17 k-points) on 16 vCPUs (AMD EPYC), summing to 14 min.", "r²SCAN+rVV10 single point with band energies, 2 runs (10 atoms, bands at 1 k-point): 10 s (3×3×3 k-mesh) and 12 s (32 k-points) on 4 vCPUs (AMD EPYC).", "HSE06 single point (10 atoms, 32 k-points): 21 s on 16 vCPUs (Intel Xeon).", "HSE06 single point, 2 runs (30 atoms, 4 k-points, cell with vacuum): 7.5 to 13 min each on 16 vCPUs (AMD EPYC).", "HSE06 single point (60 atoms, 6 k-points, cell with vacuum): 95 min on 32 vCPUs (AMD EPYC).", "Together these used 84 vCPU-hours.", "These runs were for 6 cuts of its faces together."]}}